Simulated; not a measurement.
{"formula": "Rb2TcF6", "space_group": "P-3m1", "property": "a calculation that gave no result", "of": {"calculation": "magnetocrystalline anisotropy", "settings": {"functional": "r2SCAN", "self-consistent": false}}, "method": {"name": "magnetocrystalline anisotropy, for the crystal as relaxed in r²SCAN", "program": "dft"}, "notes": ["The remaining notes are on the crystal's structure and ground state.", "r²SCAN can choose the wrong magnetic order, or give one to a crystal that really has none."], "caution": "The crystal's structure or ground state is in some doubt; see the notes after the results.", "structure": {"cell": {"a": 5.981, "c": 4.759}, "sites": [["Rb", "2d", "1/3", "2/3", 0.2944], ["Tc", "1a", 0, 0, 0], ["F", "6i", 0.157, 0.843, 0.776]], "relaxed_in": "r²SCAN", "starting_structure": "a measured one from the Crystallography Open Database"}, "ground_state": {"method": "r²SCAN", "program": "dft", "energy_above_hull_meV_per_atom": 0, "magnetic_order": "antiferromagnetic"}, "notes_on_the_results": {"notes": ["The anisotropy is not settled, since second variation couldn't be solved, and self-consistent runs alone aren't made for an order of so low a symmetry. The finest k-mesh has 36 points, with a smearing of 0.05 eV.", "The remaining notes are on the crystal's structure and ground state.", "Without a U, the gap in r²SCAN of a compound with moments on an open d shell can be several times too narrow."]}, "run_times": {"this_calculation": ["r²SCAN single point with force-theorem magnetic anisotropy, stopped by an error (18 atoms, 36 k-points, spin-polarised): 31 s on 16 vCPUs (AMD EPYC).", "r²SCAN single point (18 atoms, 36 k-points, spin-polarised): 25 s on 4 vCPUs (AMD EPYC).", "pymatgen, Ewald sums of magnetic dipoles: 1 s on 4 vCPUs (AMD EPYC).", "Together these used 10 vCPU-minutes."]}}